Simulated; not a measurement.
{"formula": "Pb2TiO4", "space_group": "Pnma", "property": "relaxed structure and formation energy", "method": {"name": "r²SCAN", "program": "dft", "known_error": "On oxides and halides in our tests, it missed measured formation enthalpies by 0.07 eV per atom and volumes by 1% on average. Its competing phases and elements may have used any of our builds. Put on one zero, their energies agreed within 0.13 meV per atom in nine of ten, but about one magnetic run in fifty ended in another state."}, "notes": ["The values with spin–orbit coupling rest on a further run, with no atom moved. All the others leave it out. In our tests on four compounds of Pb, formation energies lay 0.12 eV per atom below measured enthalpies on average without the coupling, and 0.03 below with it.", "The hull is built from a list of measured and predicted phases of these elements, in the same method. Most of those were relaxed by a learned potential and then loosely by DFT, which in a few left the potential's cell as it was.", "In our tests the cohesive energies of 22 transition metals missed by 0.4 eV per atom on average, and a compound carries its elements' errors in proportion.", "Without spin–orbit coupling, which lowers free atoms of Tl, Pb, Bi and Po, the cohesive energy is too high.", "A label such as Pb1 counts that element's sites, in the structure's order.", "The formation energy is relative to fcc Pb, ω-Ti (lower in r²SCAN than its usual form) and O₂ molecules.", "The gap in r²SCAN is typically 20 to 30% too narrow, by our tests.", "With spin–orbit coupling a gap in r²SCAN is usually too narrow, so it needn't be nearer the real one than the gap without."], "caution": "Some of these results are doubtful; see the notes after them.", "values": {"formation_energy_eV_per_atom": -2.07, "energy_above_hull_meV_per_atom": 104, "cohesive_energy_eV_per_atom": 5.17, "band_gap_eV": 2.85, "gap_is_direct": false, "least_direct_gap_eV": 3.29, "density_g_per_cm3": 7.02, "volume_Å3_per_atom": 17.79, "magnetic_order": "none", "formation_energy_with_spin_orbit_eV_per_atom": -1.975, "band_gap_with_spin_orbit_eV": 2.62, "least_direct_gap_with_spin_orbit_eV": 3.01, "dimensions_of_bonding": 3, "is_polar": false, "nearest_neighbours_Å": {"Ti–O": 1.82, "Pb–O": 2.43}, "neighbours": {"Pb1": "6 O (2 at 2.53, 2 at 2.55 and 2 at 2.61 Å) [PbO₆ octahedron, angles 67 to 113°]", "Pb2": "6 O (1 at 2.43, 2 at 2.58 and 3 at 2.64 Å) [PbO₆ octahedron, angles 67 to 121°]", "Ti": "4 O (2 at 1.82, 1 at 1.83 and 1 at 1.84 Å) [TiO₄ tetrahedron, angles 103 to 118°]", "O1": "1 Ti at 1.84 Å and 3 Pb (1 at 2.43 and 2 at 2.53 Å)", "O2": "1 Ti at 1.83 Å and 3 Pb (2 at 2.55 and 1 at 2.64 Å)", "O3": "1 Ti at 1.82 Å and 3 Pb (1 at 2.58, 1 at 2.61 and 1 at 2.64 Å)"}, "shortest_distances_of_other_pairs_Å": {"Pb–Ti": 3.28, "Pb–Pb": 3.72}, "lowest_mixture_of_other_formulas": [{"formula": "PbTiO3", "space_group": "P4mm", "share_of_atoms": 0.714, "formation_energy_eV_per_atom": -2.544, "structure_is_from": "the Materials Project"}, {"formula": "PbO", "space_group": "P4/nmm", "share_of_atoms": 0.286, "formation_energy_eV_per_atom": -1.248, "structure_is_from": "the Materials Project"}], "energy_above_that_mixture_meV_per_atom": 104}, "structure": {"cell": {"a": 11.866, "b": 7.437, "c": 5.643}, "sites": [["Pb", "4a", 0, 0, 0], ["Pb", "4c", 0.2194, 0.25, 0.4924], ["Ti", "4c", 0.4015, 0.25, 0.9314], ["O", "4c", 0.0416, 0.25, 0.708], ["O", "4c", 0.4111, 0.25, 0.2548], ["O", "8d", 0.1672, 0.5589, 0.2909]], "relaxed_in": "r²SCAN", "before_relaxation": {"source": "a calculated one from the Alexandria database", "space_group": "Pnma", "cell": {"a": 12.171, "b": 7.425, "c": 5.693}, "sites": [["Pb", "4a", 0, 0, 0], ["Pb", "4c", 0.2209, 0.25, 0.4959], ["Ti", "4c", 0.4031, 0.25, 0.9318], ["O", "4c", 0.0417, 0.25, 0.7046], ["O", "4c", 0.4082, 0.25, 0.2557], ["O", "8d", 0.164, 0.5558, 0.2918]]}}, "notes_on_the_results": {"notes": ["A learned potential took the relaxation's first steps, and DFT finished it. Its relaxation looked for no distortion of lower symmetry, except any that an order of spins or orbitals brings. A separate calculation of its harmonic phonons, in the same method, gave an imaginary mode. That may mean that the crystal would distort at 0 K. These values are for the structure as given.", "Through its 6 O, Pb1 shares edges with 4 Pb and 2 Ti, and corners with 4 Pb (Pb–O–Pb 108 to 120°) and 2 Ti. Through its 6 O, Pb2 shares edges with 2 Pb and 1 Ti, and corners with 8 Pb (Pb–O–Pb 108 to 130°) and 4 Ti. Through its 4 O, Ti shares edges with 3 Pb, and corners with 6 Pb.", "Another structure of this formula, one built by analogy in space group P4_2/mbc, lies 84 meV per atom below the crystal. That structure has a formation energy of −2.154 eV per atom and 16.2 Å³ per atom, and is listed with 28 atoms in its primitive cell. On its own mesh of k-points, that structure's gap is 2.1 eV in r²SCAN.", "No moments survive from a start with parallel spins.", "The band gap is indirect, from a point near k = (0, 0.33, 0) to the zone-boundary point k = (0.5, 0, 0.5). The least direct gap lies at the zone-boundary point k = (0.5, 0, 0). Here k is in the reciprocal axes of the conventional cell."]}, "run_times": {"relaxation_and_ground_state": ["The learned potential PET-MAD, first guess at the structure, which DFT may not use (28 atoms): 10 s on 4 vCPUs (Intel Xeon).", "r²SCAN single point, 3 runs (28 atoms): from 10 s (12 k-points) to 40 s (16 k-points, spin-polarised) on 4 vCPUs, summing to 76 s.", "r²SCAN relaxation (28 atoms, 16 k-points, 7 steps): 33 s on 4 vCPUs (Intel Xeon 6975P-C).", "r²SCAN single point with band energies, 4 runs (28 atoms, 16 k-points): from 18 s (bands at 5 k-points) to 52 s (bands at 60 k-points) on 4 vCPUs (Intel Xeon), summing to 2.1 min.", "r²SCAN+SOC single point with band energies (28 atoms, 12 k-points, bands at 15 k-points): 96 s on 4 vCPUs (AMD EPYC 9R14).", "r²SCAN+SOC single point with band energies (28 atoms, 12 k-points, with a search for the band edges over many further k-points): 4 s on one H100 GPU.", "Together these used 23 vCPU-minutes and 4 s of an H100."]}}